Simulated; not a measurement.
{"formula": "C16H14O4S", "space_group": "P-1", "property": "orbital make-up of the electronic states", "method": {"name": "r²SCAN+rVV10, with Löwdin's projections of the states", "program": "our DFT code", "known_error": "In our tests on 61 crystals, our DFT code and VASP agreed within 0.05 eV on a centre and 1 point on a share nine times in ten, but another choice of orbitals often changes a share by 10 to 60% of itself, and typically moves a centre by 0.1 eV, or by 0.3 for an early metal's d and 0.7 for a metal's p."}, "notes": ["Our DFT code projects the states on free atoms' orbitals, made orthogonal by Löwdin's method, and our own script averages over energy, so counts and shares are approximate.", "A shell's centre is the mean energy of the middle 80% of its filled states, over all its element's atoms, and its marks are the means around their 10% and 90% points. Its count includes its share of the bonds, so a formally empty shell has one too.", "What a shell has below the lowest energy that is counted, as in the 2s bands of N, O and F, is left out, so its count can be short.", "Energies are from the valence-band top, and states are counted down to −12 eV. A shell may have gaps between its marks, so its centre is a mean and needn't be a level. Weight in a distant band can pull a mark far out, and the centre too.", "The shares of the highest filled and the lowest empty state are means over any states that are degenerate with them. Those within 0.3 eV can differ, since a flatter band nearby can outweigh that state.", "The rest of the states lies in shells that aren't named, such as most elements' outer s, or in no orbital, as between the atoms.", "The remaining notes are on the crystal's structure and ground state.", "In a crystal of molecules, the gap in r²SCAN+rVV10 was typically 35 to 45% narrower than by G₀W₀ in our tests."], "structure": {"cell": {"a": 7.69, "b": 8.995, "c": 10.356, "alpha": 83.99, "beta": 79.55, "gamma": 90.02}, "sites": [["C", "2i", 0.0181, 0.4409, 0.3321], ["C", "2i", 0.0183, 0.4509, 0.1859], ["C", "2i", 0.2114, 0.1594, 0.9607], ["C", "2i", 0.2183, 0.9127, 0.4615], ["C", "2i", 0.2559, 0.9297, 0.5858], ["C", "2i", 0.2791, 0.5917, 0.832], ["C", "2i", 0.2871, 0.897, 0.9872], ["C", "2i", 0.2893, 0.112, 0.8421], ["C", "2i", 0.3009, 0.8035, 0.3883], ["C", "2i", 0.3322, 0.96, 0.8574], ["C", "2i", 0.3421, 0.7456, 0.0043], ["C", "2i", 0.3803, 0.84, 0.6365], ["C", "2i", 0.4141, 0.7015, 0.8626], ["C", "2i", 0.4288, 0.8522, 0.77], ["C", "2i", 0.4246, 0.7124, 0.4386], ["C", "2i", 0.466, 0.7323, 0.5607], ["H", "2i", 0.0044, 0.4356, 0.8548], ["H", "2i", 0.0397, 0.3264, 0.3713], ["H", "2i", 0.1251, 0.5123, 0.3487], ["H", "2i", 0.1067, 0.5216, 0.6142], ["H", "2i", 0.1411, 0.4107, 0.1328], ["H", "2i", 0.1234, 0.9852, 0.4221], ["H", "2i", 0.168, 0.2707, 0.9777], ["H", "2i", 0.1874, 1.0133, 0.6431], ["H", "2i", 0.2714, 0.7876, 0.2922], ["H", "2i", 0.3163, 0.1865, 0.7518], ["H", "2i", 0.4348, 0.4744, 0.1287], ["H", "2i", 0.4353, 0.3368, 0.4009], ["H", "2i", 0.4298, 0.1181, 0.2471], ["H", "2i", 0.4902, 0.6276, 0.3811], ["O", "2i", 0.118, 0.6475, 0.8428], ["O", "2i", 0.3179, 0.4665, 0.8064], ["O", "2i", 0.3402, 0.661, 0.1049], ["O", "2i", 0.4219, 0.3651, 0.1451], ["S", "2i", 0.1902, 0.0227, 0.0905]], "relaxed_in": "r²SCAN+rVV10", "starting_structure": "a measured one from the Crystallography Open Database"}, "values": {"filled_shells": {"C 2p": {"electrons_per_atom": 2.7, "centre_eV": -4.61, "lower_mark_eV": -9.1, "upper_mark_eV": -0.7}, "H 1s": {"electrons_per_atom": 0.7, "centre_eV": -5.33, "lower_mark_eV": -9.8, "upper_mark_eV": -2.5}, "O 2p": {"electrons_per_atom": 4.6, "centre_eV": -3.91, "lower_mark_eV": -8.1, "upper_mark_eV": -0.9}, "S 3p": {"electrons_per_atom": 3.7, "centre_eV": -3.36, "lower_mark_eV": -7.2, "upper_mark_eV": -0.8}}, "shares_within_0.3_eV_of_the_valence_band_top_percent": {"C 2p": 58, "O 2p": 37, "H 1s": 1, "S 3p": 1, "the rest": 3}, "shares_within_0.3_eV_of_the_conduction_band_bottom_percent": {"C 2p": 67, "O 2p": 17, "S 3p": 10, "H 1s": 1, "the rest": 5}, "shares_of_the_highest_filled_state_percent": {"C 2p": 54, "O 2p": 42, "H 1s": 1, "the rest": 3}, "shares_of_the_lowest_empty_state_percent": {"C 2p": 66, "O 2p": 17, "S 3p": 12, "the rest": 4}}, "ground_state": {"method": "r²SCAN+rVV10", "program": "our DFT code", "energy_above_hull_meV_per_atom": 212, "magnetic_order": "none"}, "run_times": {"this_property": ["Our DFT code, r²SCAN+rVV10 single point with density of states (70 atoms, 36 k-points, 336-point k-mesh for the density of states): 6.2 min on 16 vCPUs (Intel Xeon)."]}}